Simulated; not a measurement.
{"formula": "WSe2", "space_group": "P6_3/mmc", "property": "the optical frequencies, with the atoms that move in each", "method": {"name": "lattice dynamics at Γ, starting from the crystal as relaxed in PBE", "program": "our DFT code", "run_in": "PBE", "as_run": ["Our DFT code calculated the vibrations at Γ by perturbation theory in PBE, for the relaxed crystal."], "in_general": "The harmonic frequencies at the zone centre of the primitive cell are calculated in the ground state's own method and magnetic order, for a metal or an insulator. They leave out the longitudinal shift, anharmonicity and the rest of the zone, so they can't show that a crystal is stable. Against 15 or more crystals' measurements, r²SCAN's and HSE06's highest frequency was typically 2 or 3% off, more if soft. Our DFT code gives the force constants, or VASP the forces on displaced atoms, from which our own scripts take them. The scripts impose the crystal's symmetry and the acoustic sum rule, and find the modes."}, "notes": ["Our DFT code calculated the vibrations at Γ by perturbation theory in PBE, for the relaxed crystal."], "caution": "Some of these results are doubtful; see the notes after them.", "values": {"lowest_optical_vibration_at_Γ_in_cm⁻¹": 4, "highest_vibration_at_Γ_without_the_longitudinal_shift_in_cm⁻¹": 299}, "structure": {"cell": {"a": 3.321, "c": 15.251}, "sites": [["W", "2c", "1/3", "2/3", 0.25], ["Se", "4f", "1/3", "2/3", 0.64]], "relaxed_in": "PBE", "starting_structure": "a measured one from the Crystallography Open Database"}, "notes_on_the_results": {"notes": ["Optical vibrations at Γ in cm⁻¹, each with the element that has the largest share of its kinetic energy: 4 (×2, 54% W), 6 (54% W), 168 (×2, 100% Se), 168 (×2, 100% Se), 239 (×2, 54% Se), 239 (×2, 54% Se), 241 (100% Se), 241 (100% Se), 298 (54% Se), 299 (54% Se). In a polar crystal these are the transverse frequencies.", "The lowest frequency is too near zero to tell whether the crystal would distort, since for such a vibration a real one under 20 cm⁻¹ can't be told from an imaginary one.", "Each element's frequency in cm⁻¹, if one of its atoms moved in every primitive cell, all in step, with the other atoms held, as a root mean square over sites and directions: W 177 and Se 193. That leaves out the forces between an atom and its own copies, the nearest 3.3 Å away, so an atom that moved alone could be far faster. The root mean square of all the frequencies at Γ, with the three acoustic ones as zero, is 188 cm⁻¹."], "on_the_method": {"caveats": ["The lowest frequency is too near zero to tell whether the crystal would distort, since for such a vibration a real one under 20 cm⁻¹ can't be told from an imaginary one.", "Its layers, chains or molecules are all but unbound in this functional, so its volume probably depends on where the relaxation stopped."]}}, "run_times": {"this_calculation": ["Our DFT code, PBE DFPT Γ-point phonons with their ground state (6 atoms, 128 k-points): 19 s on 4 vCPUs (AMD EPYC)."]}}